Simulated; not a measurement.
{"formula": "K2AuP", "space_group": "Cmcm", "property": "point defect", "of": {"defect": "Tm on Au's site"}, "method": {"name": "DD-RSH-CAM supercell at one k-point, with the atoms held where r²SCAN+rVV10 left them after a search in PBEsol, and corrected for its size, with the 4f electrons of Tm held in the core, as many as Tm³⁺ has", "program": "VASP 6.6.1, with our DFT code for the band gap and the permittivities, and pydefect 0.10.1 for the correction", "known_error": "This sort of defect wasn't checked systematically, but donors' levels deeper than 0.1 eV were 0.4 eV from measured ones on average, and anion vacancies' 0.2 eV; any level at which the 4f shell of Tm gains or loses an electron is missing, and so is any charge that needs one."}, "notes": ["Charges from +2 to −2 were calculated, in a supercell of 48 atoms whose images lie 9.7 Å apart. There, at one mean-value k-point, away from Γ, VASP relaxed 17 defect structures with PBEsol, and then, with r²SCAN+rVV10, the best at each charge that the defect held. A relaxation stops, often at its first step in the second functional, once it is predicted to gain under 4 meV more in the first or 8 meV in the second, and that gain is counted. One that runs out of steps may have up to 50 meV left. The size correction (after Kumagai and Oba) uses a static permittivity of 7.5 to 15.5 by axis.", "The 4f electrons of Tm are held in the core, so any band edge, level or trapping that they would bring is left out.", "Only the nearest neighbours are listed, so longer bonds may be left out.", "The remaining notes are on the crystal's structure and ground state.", "The gap in r²SCAN+rVV10 is typically 20 to 30% too narrow, by our tests."], "values": {"host_band_gap_eV": 1.95, "stable_charges": [2, 1, 0], "transition_levels": [{"charges": "+2/+1", "above_valence_band_eV": 0.36, "below_conduction_band_eV": 1.58}, {"charges": "+1/0", "above_valence_band_eV": 0.96, "below_conduction_band_eV": 0.98}]}, "structure": {"cell": {"a": 9.68, "b": 7.396, "c": 6.086}, "sites": [["K", "8g", 0.1716, 0.3541, 0.25], ["Au", "4a", 0, 0, 0], ["P", "4c", 0, 0.7485, 0.25]], "relaxed_in": "r²SCAN+rVV10", "starting_structure": "a measured one from the Crystallography Open Database"}, "ground_state": {"method": "r²SCAN+rVV10", "program": "our DFT code", "energy_above_hull_meV_per_atom": 0, "magnetic_order": "none"}, "notes_on_the_results": {"notes": ["VASP then ran DD-RSH-CAM on four of the defect's structures and on the perfect cell, with the atoms held. Those are the states that were stable in r²SCAN or might become so, and the hybrid hasn't tested any other charge. The valence-band top is the perfect cell's highest level, moved by r²SCAN's step from its k-point to the true top, and the gap of 1.9 eV is DD-RSH-CAM's by our DFT code. These values leave out spin–orbit coupling, which narrows the ground state's gap by 0.10 eV. DD-RSH-CAM's share of exact exchange falls from 100% at short range to 16% at long range, which is the inverse of the crystal's electronic permittivity, and is half way between at 0.4 Å. Where a band edge is made of d levels whose shell isn't full, DD-RSH-CAM's gap can be far too wide: by 1 to 3 eV in the monoxides from MnO to NiO (Liu et al., 2020, J. Phys.: Condens. Matter 32, 015502). In our tests it is 0.7 eV too wide in TiO₂, whose shell is empty, and in LiCoO₂, whose cobalt has no moment, it is 6.5 eV where HSE06 gives 4.2.", "As the Fermi level rises through the gap, the defect's charge goes from +2 to +1, then 0. (+2/+1) lies 0.36 eV above the valence-band top and 1.58 eV below the conduction-band bottom. (+1/0) lies 0.96 eV above the valence-band top and 0.98 eV below the conduction-band bottom. No negative state was found to be stable in the gap (though the crossing (0/−1) lies only 0.28 eV inside the conduction band).", "Counting from the valence-band top, the study from r²SCAN+rVV10's energies, in HSE06's gap of 1.5 eV, has (+2/+1) at 0.15 eV; (+1/0) at 0.84 eV. That puts (+2/+1) 1.34 eV and (+1/0) 0.65 eV below HSE06's conduction-band bottom.", "At a charge of +2, it has 2 P at 2.57 Å and 2 Au at 2.91 Å, where Au had 2 P at 2.40 Å and 2 Au at 3.04 Å, and lies 0.8 Å off the site. At a charge of +1, with one unpaired electron and 68% of the atoms' spin on one Tm, it has 2 P at 2.62 Å and 2 Au at 2.91 Å, where Au had 2 P at 2.40 Å and 2 Au at 3.04 Å. At a charge of 0, it has 2 P at 2.62 Å and 2 Au at 2.97 Å, where Au had 2 P at 2.40 Å and 2 Au at 3.04 Å."]}, "run_times": {"this_property": ["Our DFT code, r²SCAN DFPT permittivity and Born charges with their ground state (8 atoms, 5×5×5 k-mesh, further k-points of its own for the field's response): 25 s on 16 vCPUs (AMD EPYC).", "Our DFT code, RPA@r²SCAN dielectric matrix at one q-point with its ground state (8 atoms, 4 k-points, 909 empty bands, 150 eV screening cutoff): 13 s on 16 vCPUs (AMD EPYC).", "Our DFT code, DD-RSH-CAM single point (8 atoms, 105 k-points): 39 s on 16 vCPUs (AMD EPYC).", "Our DFT code, DD-RSH-CAM's screened stand-in single point with band energies (8 atoms, 105 k-points, bands at 1 k-point): 71 s on 16 vCPUs (AMD EPYC).", "Our DFT code, r²SCAN single point, 2 runs (8 atoms): 8 s (48 k-points) and 9 s (180 k-points) on 4 vCPUs (AMD EPYC).", "Our DFT code, r²SCAN single point with band energies, 2 runs (8 atoms, 48 k-points): 8 s (bands at 8 k-points) and 9 s (bands at 70 k-points) on 4 vCPUs (AMD EPYC).", "Our DFT code, HSE06 single point with band energies (8 atoms, 105 k-points, bands at 1 k-point): 71 s on 16 vCPUs (AMD EPYC).", "Our DFT code, r²SCAN single point with band energies (8 atoms, 105 k-points, bands at 4 k-points): 8 s on 4 vCPUs (AMD EPYC).", "Our DFT code, r²SCAN DFPT Γ-point phonons, permittivity and Born charges with their ground state (8 atoms, 5×5×5 k-mesh, further k-points of its own for the field's response): 44 s on 16 vCPUs (AMD EPYC).", "pydefect, finite-size charge corrections, 20 runs: 2 to 3 s each on 4 vCPUs, summing to 45 s.", "Its runs, timed or not, include those on the perfect crystal, and the semilocal search for the defect's structures."]}}